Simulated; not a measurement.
{"formula": "InTaO4", "space_group": "P2/c", "property": "a first look at the mean thermal expansion and, from orthorhombic up, each axis's", "method": {"name": "quasi-harmonic phonons in a learned potential, starting from the crystal as relaxed in r²SCAN", "program": "the learned potential PET-OMAD", "settings": {"potential": "PET-OMAD"}, "run_in": "PET-OMAD", "by_quantity": ["bulk modulus: PET-OMAD, Reuss's bound at 300 K, on a structure that the potential relaxed and DFT didn't", "Grüneisen parameter: PET-OMAD, quasi-harmonic to first order, on a structure that the potential relaxed and DFT didn't, at 300 K", "heat capacity: PET-OMAD, quasi-harmonic to first order, at constant pressure, on a structure that the potential relaxed and DFT didn't, at 300 K", "linear thermal expansion: PET-OMAD, quasi-harmonic to first order, on a structure that the potential relaxed and DFT didn't, at 300 K; a mean over directions", "mean linear thermal expansion: PET-OMAD, quasi-harmonic to first order, on a structure that the potential relaxed and DFT didn't; a mean over directions"], "in_general": "The potential, not DFT, relaxes the crystal, whose phonons are calculated with it pulled and pushed. Grüneisen's relation gives the expansion, at the volume of 0 K. A potential's phonons can change erratically with strain. Which axis expands most is often wrong. The potential gives the forces and stresses. Our own scripts relax the crystal and take its compliance and force constants by finite differences, phonopy interpolates those, and the scripts sum over the modes.", "caveats": ["This first-order formula was chosen here over the full quasi-harmonic one because it matched measured expansions better, and this crystal may have been among those compared."]}, "structure": {"cell": {"a": 4.843, "b": 5.799, "c": 5.168, "beta": 91.31}, "sites": [["In", "2e", 0, 0.1772, 0.25], ["Ta", "2f", 0.5, 0.6733, 0.25], ["O", "4g", 0.2404, 0.1202, 0.5994], ["O", "4g", 0.2856, 0.3969, 0.0633]], "relaxed_in": "r²SCAN", "starting_structure": "a measured one from the Crystallography Open Database"}, "values": {"mean_linear_thermal_expansion_at_300_K_by_a_learned_potential_in_10⁻⁶/K": 4.0, "mean_linear_thermal_expansion_from_300_to_1000_K_by_a_learned_potential_in_10⁻⁶/K": 5.3, "mean_Grüneisen_parameter_at_300_K_by_a_learned_potential": 0.8, "thermal_pressure_coefficient_at_300_K_by_a_learned_potential_in_MPa/K": 2.09, "Reuss_bulk_modulus_at_300_K_by_a_learned_potential_in_GPa": "172.0 (and 176.0 at 0 K without vibrations)", "heat_capacity_at_constant_pressure_at_300_K_by_a_learned_potential_in_J/(K·mol_of_atoms)": 19.2, "thermal_expansion_along_a_at_300_K_by_a_learned_potential_in_10⁻⁶/K": null, "thermal_expansion_along_b_at_300_K_by_a_learned_potential_in_10⁻⁶/K": null, "thermal_expansion_along_c_at_300_K_by_a_learned_potential_in_10⁻⁶/K": null}, "notes_on_the_results": {"notes": ["Thermal expansion, quasi-harmonic to first order, in the learned potential PET-OMAD, which learned PBEsol. The potential itself relaxed the crystal, to 12.09 Å³ per atom, and every value here is for that structure, which DFT didn't relax. The phonons are on a dense mesh, with the crystal pulled and pushed a little. This tool gives the axes only where the symmetry is clearly orthorhombic or higher. It leaves out electrons, spins, defects, melting and other changes of phase, and any anharmonicity beyond the modes' shift with strain.", "At 300 K the mean linear coefficient is 4.0 × 10⁻⁶/K. The mean coefficient is 1.1 at 100 K, 2.8 at 200 K, 4.7 at 400 K, 5.1 at 500 K, 5.5 at 700 K, 5.7 at 1000 K and 5.8 at 1300 K, and averages 5.3 from 300 to 1000 K. The modes and the stiffness are kept as at 0 K, so a real crystal's coefficient usually rises further when hot.", "At 300 K the coefficient is the mean Grüneisen parameter, 0.80, times the heat capacity, 2.62 J/(K cm³), over three times the bulk modulus, 172.9 GPa by Reuss's bound, all at the volume that zero-point motion gives at 0 K. The first two multiply to the thermal pressure coefficient, by which the pressure rises at fixed volume: 2.09 MPa/K.", "The lowest third of the modes, at 140 cm⁻¹ on average and with 41% of their kinetic energy on In, have a Grüneisen parameter of 0.51, and add 1.1 × 10⁻⁶/K to the mean coefficient. For the middle third (319 cm⁻¹, 84% on O) those are 0.67 and 1.2, and for the highest (603 cm⁻¹, 97% on O) 1.54 and 1.8.", "Zero-point motion changes the static crystal's volume by +0.58%, and warming to 300 K by a further +0.18%. That takes the bulk modulus from the static crystal's 176.0 GPa to 172.0. The heat capacity at 300 K is 19.2 J/(K·mol of atoms) at constant volume, and 19.2 at constant pressure."]}, "run_times": {"this_calculation": ["The learned potential PET-OMAD, relaxation (12 atoms): 10 s on 4 vCPUs (AMD EPYC).", "The learned potential PET-OMAD, relaxation, and quasi-harmonic phonons in supercells (12-atom unit cell): 62 s on 4 vCPUs (AMD EPYC).", "Together these used 4.8 vCPU-minutes."]}}